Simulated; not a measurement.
{"formula": "GaN", "space_group": "P6_3mc", "property": "the elastic constants, and the bulk, shear and Young's moduli", "method": {"name": "small strains, starting from the crystal as relaxed in PBE+D3", "program": "our DFT code", "run_in": "PBE+D3", "as_run": ["Our DFT code strained the relaxed crystal, in PBE+D3."], "in_general": "The cell is strained slightly along each independent direction, its atoms are relaxed, and the elastic constants are read from the stresses, in the ground state's own method and magnetic order. The moduli are Hill's means for a dense polycrystal at 0 K. They say how a perfect crystal gives at first, and nothing of when it yields or breaks. Our DFT code, VASP or ABINIT gives the forces and stresses, and our own scripts fit the constants to them. Outside our DFT code they also relax the atoms, and they correct VASP's stress for its cutoff."}, "notes": ["Our DFT code strained the relaxed crystal, in PBE+D3."], "structure": {"cell": {"a": 3.196, "c": 5.208}, "sites": [["Ga", "2b", "1/3", "2/3", 0], ["N", "2b", "1/3", "2/3", 0.3767]], "relaxed_in": "PBE+D3", "starting_structure": "a calculated one from the Materials Project"}, "values": {"bulk_modulus_in_GPa": 181, "shear_modulus_in_GPa": 105, "Young's_modulus_in_GPa": 264}, "notes_on_the_results": {"notes": ["Elastic constants in GPa (atoms relaxed under strains of about 1%, x along a and y in the plane of a and b): C₁₁ = 334, C₁₂ = 122, C₁₃ = 87.0, C₃₃ = 370, C₄₄ = 89.8.", "A polycrystal, by Hill's mean: bulk modulus 181 GPa, shear modulus 105 GPa, Young's modulus 264 GPa, Poisson's ratio 0.26."]}, "run_times": {"this_calculation": ["Our DFT code, PBE+D3 relaxation in a fixed cell for the elastic constants, 4 runs (4 atoms, 486 k-points, 3 steps): 4 to 9 s each on 4 vCPUs (Intel Xeon), summing to 25 s."]}}